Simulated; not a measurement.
{"formula": "Ac2MnSbS6", "space_group": "P2_1/c", "property": "electric field gradients and quadrupole couplings", "method": {"name": "r²SCAN", "program": "dft", "known_error": "In our tests on 74 crystals, none a known magnet or with a U, 83 quadrupole couplings lay typically 10% from the measured ones, but small ones can be far off, and in four salts with nearly degenerate d orbitals Fe's Mössbauer splittings were mostly 1.6 to 3 times too large."}, "notes": ["The gradients are for atoms at rest. Vzz is the tensor's principal value of largest size. A coupling is the size of eQVzz/h, for the isotope's tabulated quadrupole moment Q (Stone, IAEA, INDC(NDS)-0833, 2021). A site's number counts its element's sites in the structure's order.", "Spin–orbit coupling is left out, which can move the gradients at and beside Sb. In our tests it moved some heavy elements' by next to nothing, and Bi's in Bi₂Se₃ by over half.", "We haven't compared a gradient at Ac with measurement, so the known error doesn't cover it.", "The gradients are those of the magnetic state, whose order, uneven filling of the orbitals or slight distortion can give a site a gradient or an asymmetry that the structure's symmetry forbids. Where it makes a site's atoms differ, the largest is given. An NQR line leaves out the hyperfine field of that order, which would split it.", "The remaining notes are on the crystal's structure and ground state.", "Without a U, r²SCAN can turn an insulating sulfide or selenide with moments into a metal, as r²SCAN did GaV₄S₈ in our tests, though most such metals had no gap in HSE06 either.", "r²SCAN can give a metal moments that are too large, or that the real one lacks, and can choose the wrong order."], "caution": "Some of these results are doubtful; see the notes after them.", "values": {"sites": {"Mn": {"Vzz_1e21_V_per_m2": 1.77, "asymmetry": 0.39, "isotope": "55Mn", "quadrupole_coupling_size_MHz": 14.1, "highest_NQR_line_MHz": 4.11}, "Ac": {"Vzz_1e21_V_per_m2": -12.7, "asymmetry": 0.39}, "Sb": {"Vzz_1e21_V_per_m2": 5.87, "asymmetry": 0.42, "Vzz_axis": "towards a neighbouring S", "isotope": "121Sb", "quadrupole_coupling_size_MHz": 77.1, "highest_NQR_line_MHz": 22.4}, "S1": {"Vzz_1e21_V_per_m2": 9.76, "asymmetry": 0.12, "isotope": "33S", "quadrupole_coupling_size_MHz": 16.4, "highest_NQR_line_MHz": 8.21}, "S2": {"Vzz_1e21_V_per_m2": 9.6, "asymmetry": 0.17, "isotope": "33S", "quadrupole_coupling_size_MHz": 16.1, "highest_NQR_line_MHz": 8.09}, "S3": {"Vzz_1e21_V_per_m2": 10.4, "asymmetry": 0.29, "isotope": "33S", "quadrupole_coupling_size_MHz": 17.4, "highest_NQR_line_MHz": 8.83}}}, "structure": {"cell": {"a": 6.715, "b": 7.358, "c": 11.799, "beta": 124.31}, "sites": [["Mn", "2a", 0, 0, 0], ["Ac", "4e", 0.2183, 0.0923, 0.7493], ["Sb", "2d", 0.5, 0, 0.5], ["S", "4e", 0.1295, 0.1947, 0.4499], ["S", "4e", 0.2593, 0.6857, 0.4518], ["S", "4e", 0.3427, 0.0184, 0.2419]], "relaxed_in": "r²SCAN", "starting_structure": "a calculated one from the Alexandria database"}, "ground_state": {"method": "r²SCAN", "program": "dft", "energy_above_hull_meV_per_atom": 14, "magnetic_order": "ferromagnetic"}, "notes_on_the_results": {"notes": ["By Löwdin's projections, Sb's p orbital along the axis of Vzz holds 0.75 electrons, and the two across it 0.76 each on average. These counts move charge from anions to cations, so they compare only between sites with like neighbours, and to about 0.03 electron. In our tests an imbalance of under 0.2 electron followed the gradient poorly.", "At Mn, Ac, S1, S2 and S3, a coarser mesh of k-points may change the gradient by up to a quarter, or by 0.04 × 10²¹ V/m² where it is small."]}, "run_times": {"this_property": ["r²SCAN single point with electric field gradients, 2 runs (20 atoms, spin-polarised): 1.9 min (420 k-points) and 2.1 min (200 k-points) on 16 vCPUs.", "r²SCAN single point (20 atoms, 200 k-points, spin-polarised): 2.7 min on 16 vCPUs (Intel Xeon).", "Together these used 1.8 vCPU-hours."]}}